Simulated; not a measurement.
{"formula": "Ta2MoO6", "space_group": "P-31m", "property": "Raman spectrum", "method": {"name": "harmonic modes at Γ, from force constants by displacements in r²SCAN+U", "program": "The DFT code, with our own scripts for the modes and their symmetries", "known_error": "In our tests on 11 magnets with a gap, ten of them with a U, half of 62 measured Raman lines were met within 1.2%, and nine in ten within 3.8%."}, "notes": ["Only a few kinds of bond are examined in naming a mode's motion, so it may also stretch others.", "The magnetic order has less symmetry than the atoms, and the modes are averaged over its domains, so any splitting that it causes is left out.", "Scattering by magnons is left out.", "The values leave out spin–orbit coupling.", "The remaining notes are on the crystal's structure and ground state.", "The gap in r²SCAN+U may be too narrow, but a U on Mo or W can also open a gap in a crystal that is really a metal.", "r²SCAN+U can choose the wrong magnetic order, or give one to a crystal that really has none."], "caution": "The crystal's structure or ground state is in some doubt; see the notes after the results.", "structure": {"cell": {"a": 5.174, "c": 4.626}, "sites": [["Ta", "2c", "1/3", "2/3", 0], ["Mo", "1b", 0, 0, 0.5], ["O", "6k", 0.3443, 0, 0.2362]], "relaxed_in": "r²SCAN+U (U = 2.7 eV on Mo)", "starting_structure": "a calculated one from the Alexandria database"}, "values": {"lines_allowed_by_symmetry": 6, "strongest_line_cm-1": null, "strongest_line_percent_of_area": null, "strongest_line_efficiency_1e-9_per_cm_per_sr": null, "total_efficiency_1e-9_per_cm_per_sr": null, "lines": [{"frequency_cm-1": 227, "symmetry": "Eg", "kinetic_energy_and_motion": "Ta 83%, O 17%"}, {"frequency_cm-1": 296, "symmetry": "Eg", "kinetic_energy_and_motion": "O 86%"}, {"frequency_cm-1": 398, "symmetry": "A1g", "kinetic_energy_and_motion": "O 100%"}, {"frequency_cm-1": 505, "symmetry": "Eg", "kinetic_energy_and_motion": "O 100%; stretches Ta–O"}, {"frequency_cm-1": 624, "symmetry": "Eg", "kinetic_energy_and_motion": "O 98%; stretches Ta–O and Mo–O"}, {"frequency_cm-1": 708, "symmetry": "A1g", "kinetic_energy_and_motion": "O 100%; stretches Ta–O and Mo–O"}], "optical_modes_by_where_symmetry_allows_them": {"Raman": "2A1g + 4Eg", "infrared": "3A2u + 4Eu", "neither Raman nor infrared": "A1u + 2A2g"}}, "ground_state": {"method": "r²SCAN+U", "program": "dft", "energy_above_hull_meV_per_atom": 143, "magnetic_order": "antiferromagnetic"}, "notes_on_the_results": {"notes": ["The lines' areas aren't calculated. The DFT code gives a magnet's only in a GGA, and in PBEsol without a U this one has no gap, or almost none.", "A separate calculation of its harmonic spectrum, by frozen waves, found no imaginary mode at its own wavevectors.", "The remaining notes are on the crystal's structure and ground state.", "Another structure of this formula, one built by analogy with a form of CrTa₂O₆, in space group P4_2/mnm, lies 64 meV per atom below the crystal.", "The lowest calculated mixture of competing phases rests on the fitted energy of Mo, with which that metal's compounds are usually off by 0.1 eV for each of its atoms, and seldom by over 0.3. Alloys and other metal-rich compounds of Mo are left out in r²SCAN+U, and one of them might lower the mixture.", "In its magnetic order, a distortion strains the crystal by up to 1.6% and shifts atoms by up to 0.08 Å, which is averaged out in the structure that is given."]}, "run_times": {"this_property": ["r²SCAN+U finite-difference Γ-point phonons with their ground state (18 atoms, 168 k-points, spin-polarised): 4.8 min on 16 vCPUs (AMD EPYC).", "PBEsol single point (18 atoms, 48 k-points, spin-polarised): 13 s on 4 vCPUs (AMD EPYC).", "Together these used 78 vCPU-minutes."]}}